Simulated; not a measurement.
{"title": "Electromigration: the electrons' wind on dissolved Mo as it jumps into a vacancy of Nb", "method": "Plane-wave PAW DFT, at 570 eV with a Fermi–Dirac smearing of 0.1 eV and no spin–orbit coupling, in a cell of 64 sites at the cold lattice. r²SCAN relaxed this named jump's ends, from shaken starts, and its path, by a nudged elastic band of five images, and searched its start and top for lower electronic states. Other routes through the crystal weren't searched here. On a spline through that band, and with no further relaxation, 11 images (half of them by symmetry) gave self-consistent Hamiltonians on 5×5×5 k-points, which the program projected on s, p and d orbitals on 2×2×2. The highest energy is that of a parabola through the top three. The wind is from our own script, and not from that program. It sets each Hamiltonian into the infinite crystal, solves for the scattered waves at the Fermi level (broadened by 0.06 eV) to all orders, fills them as a current would with one relaxation time for all, and sums their work on the atom and its yielding neighbours. Between images it interpolates the Hamiltonians by a cubic, and takes more points of that wherever the force peaks. PBEsol, RPBE and LAK take the same path, scaled to each one's own volume of the crystal, and start from the same spin state. This is a jump in the bulk, whereas atoms in a thin line mostly move along its boundaries and faces. LAK's energies aren't given.", "our tests": "From cells of 64 sites to ones of 108 or 125, r²SCAN's K changed by 1 to 11% for the own atoms of Al, Cu and Mo, by 9 µΩ·cm (over half of a value near zero) for Rh's, and by 40% for Ni in NiAl. From about 100 sites to twice as many, it changed by 7% for that jump and by 4% for one of Al in CuAl2. Twice as many images changed it by 2% or less for Mn in Cu and Nb in Al3Nb, by 3 and 12 µΩ·cm (17% and nearly all, of values near zero) for Ir in IrAl and Rh in RhSi, and by 6 to 48% for Co in Cu, Rh, Ir, W and Co2Si, whose electronic state seems to switch on the way. A band of 11 images changed it by at most 5% in five crooked jumps, and twice the broadening raised Mo's by 11%. On unrelaxed jumps in PBEsol, a rough second route through the program's own linear response gave the force at the top within about 15% in Cu and Al and 35% in Mo. The single relaxation time is untested, and matters most where electrons and holes nearly cancel.", "lab check": "This method missed its lab check. Against 14 firmly measured effective charges times resistivities, nearly all in noble or simple metals, the main method had the wrong sign in 1 (sodium, whose cold cell distorted), and erred by a factor of 1.7 on average, with a wrong sign counted as tenfold. Against 14 less certain ones it had the wrong sign in 4, and the factor was 3.3. In transition metals its sign was wrong in 3 of 4. Most measurements include the direct force, and laboratories differ severalfold. We found none for Ru, Mo, Rh, Ir, W or a compound.", "host": {"formula": "Nb", "structure": "bcc", "space group": "Im-3m (229)", "a, b and c in r²SCAN, Å": [3.304, 3.304, 3.304]}, "jump": {"sites": "from the Nb site to another", "length, Å": 2.86, "in units of a, b and c": [0.5, 0.5, 0.5]}, "result": {"about": "K is the current's work over the whole jump, divided by the jump's length, the charge e and the current density. It's negative where the atom is pushed along the electrons' flow, towards the anode, and K over the metal's resistivity is the wind's part of this jump's effective charge Z*. The field's direct force isn't in it. An element's measured Z* combines all the jumps that carry it through the crystal, and a solute's also has the flow of vacancies around it.", "the wind's coefficient K, in µΩ·cm, for a current along the jump": {"r²SCAN": 126, "PBEsol": 115, "RPBE": 125, "LAK": 141}, "K with the Fermi level 0.05 eV lower and higher, in r²SCAN": [118, 134], "direction": "As calculated, with the current along the jump, the wind pushes it against the electrons' flow in each method, and their range is 21% of their mean. K's real sign may be the opposite, since this method often had the wrong sign against the few, uncertain measurements in transition metals.", "the size of its mean force at 10 MA/cm², in r²SCAN, eV/µm": 0.13, "the highest energy over the start, with no current, eV": {"r²SCAN": 0.96, "PBEsol": 0.95, "RPBE": 0.87}, "rates": {"about": "The common logarithm of (kT/h) exp(−E/kT), per second, for this jump once the vacancy is there, with the highest energy as E. The prefactor is assumed, so it may be a power of ten or two off. In our tests, larger cells changed such barriers by up to 7%, or by up to about 2.5 powers of ten at 105 °C.", "105 °C": {"r²SCAN": 0.1, "PBEsol": 0.2, "RPBE": 1.3}, "400 °C": {"r²SCAN": 6.0, "PBEsol": 6.0, "RPBE": 6.6}}}, "along the path, in r²SCAN": {"the atom's progress along the jump at each image, Å": [-0.02, 0.19, 0.46, 0.8, 1.12, 1.43, 1.73, 2.06, 2.39, 2.67, 2.88], "energy at each image, eV": [0.0, 0.1, 0.38, 0.73, 0.91, 0.96, 0.91, 0.73, 0.38, 0.1, 0.0], "K in each stretch between images, µΩ·cm": [-15, 10, 70, 186, 319, 318, 185, 71, 10, -15], "its nearest atoms in r²SCAN, Å": {"at the start": ["3 Nb at 2.80", "3 Nb at 2.82", "1 Nb at 2.84", "3 Nb at 3.22", "3 Nb at 3.30"], "at the top": ["4 Nb at 2.75", "2 Nb at 2.76"]}, "the whole defect's resistivity, µΩ·cm per at.%": {"by our script, with Ziman's formula, along the jump": {"at the start": 6.36, "at the middle image": 9.03}, "at the start, as a mean over directions": {"by that formula": 6.15, "by the program's own solver, in r²SCAN": 6.11}}}, "series": ["The electrons' wind on dissolved Mo in conductors for wiring", "The electrons' wind on atoms that jump 2.86 Å into a vacancy of Nb"], "structures, in r²SCAN": {"crystal": {"primitive vectors, Å": [[-1.6522, 1.6522, 1.6522], [1.6522, -1.6522, 1.6522], [1.6522, 1.6522, -1.6522]], "atoms, Å": ["Nb 0 0 0"], "supercell, in primitive vectors": [[4, 0, 0], [0, 4, 0], [0, 0, 4]]}, "the jump's two sites, Å": [[0.0, 0.0, 0.0], [1.6522, 1.6522, 1.6522]], "the atom and its nearest at the start, from its first site": ["Mo -0.012 -0.013 -0.011", "Nb -1.627 -1.626 1.611", "Nb 1.611 -1.627 -1.627", "Nb -1.627 1.61 -1.629", "Nb 1.607 -1.654 1.606", "Nb 1.606 1.605 -1.657", "Nb -1.657 1.606 1.605", "Nb -1.654 -1.654 -1.654", "Nb 3.204 0.109 0.112", "Nb 0.108 0.108 3.206", "Nb 0.106 3.205 0.108", "Nb -0.014 -3.31 -0.016", "Nb -3.308 -0.015 -0.017", "Nb -0.017 -0.016 -3.311", "Nb 0.08 3.243 3.241", "Nb 3.245 3.244 0.083", "Nb 3.245 0.083 3.246"], "the atom and its nearest at the top, from its first site": ["Mo 0.826 0.826 0.827", "Nb 1.629 -1.684 1.628", "Nb 3.337 0.025 0.025", "Nb -1.686 1.627 1.627", "Nb 0.023 3.336 0.024", "Nb 0.025 0.025 3.341", "Nb 1.627 1.627 -1.689", "Nb 3.223 3.223 0.051", "Nb -1.571 -1.571 1.602", "Nb 0.048 3.224 3.224", "Nb 1.604 -1.572 -1.572", "Nb 3.226 0.049 3.227", "Nb -1.574 1.603 -1.575", "Nb -1.571 -1.572 -1.565", "Nb 3.224 3.225 3.218", "Nb 1.636 4.983 1.638", "Nb 1.64 1.639 4.982", "Nb 0.017 -3.331 0.014", "Nb 0.013 0.013 -3.331", "Nb -3.333 0.014 0.013", "Nb 4.985 1.638 1.64"]}, "run_times": ["r²SCAN relaxation of the perfect crystal (1 atoms): 4 s on 8 vCPUs (AMD EPYC).", "r²SCAN relaxations and nudged elastic band in the DFT code (63 atoms): 5,281 s on 16 vCPUs (Intel Xeon).", "r²SCAN single points along a jump, with their models in local orbitals, in the DFT code (63 atoms): 1,913 s on 16 vCPUs (Intel Xeon).", "PBEsol stresses of the perfect crystal, for its volume, in the DFT code (1 atoms): 7 s on 8 vCPUs (AMD EPYC).", "PBEsol single points along a jump, with their models in local orbitals, in the DFT code (63 atoms): 796 s on 16 vCPUs (Intel Xeon 6975P-C).", "RPBE stresses of the perfect crystal, for its volume, in the DFT code (1 atoms): 7 s on 8 vCPUs (AMD EPYC).", "RPBE single points along a jump, with their models in local orbitals, in the DFT code (63 atoms): 1,161 s on 16 vCPUs (Intel Xeon 6975P-C).", "LAK stresses of the perfect crystal, for its volume, in the DFT code (1 atoms): 10 s on 8 vCPUs (AMD EPYC).", "LAK single points along a jump, with their models in local orbitals, in the DFT code (63 atoms): 1,224 s on 16 vCPUs (Intel Xeon).", "r²SCAN residual resistivity in the DFT code (63 atoms): 226 s on 16 vCPUs (Intel Xeon 6975P-C)."]}